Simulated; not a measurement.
{"subject": "A step of wet etching: the Si–N bond of Si(NH₂)₂(OH)–N(SiH₃)₂, attacked in water by water, helped by H₃PO₄, with 3 further water molecules", "context": "The cluster is a free molecule that stands for one site of silicon nitride, with no lattice to hold it. The etchant is met in hot phosphoric acid. Clusters and etchants are crossed systematically, so this needn't be a workable etch, and one step's rate isn't a film's etch rate.", "cluster_smiles": "N[Si:1](N)(O)[N:2]([SiH3])[SiH3]", "etchant_smiles": "[OH2:3].OP(O)(O)=O", "numbered_atoms": "1 is the centre, 2 leaves it, and 3 or an atom like it attacks. Protons on N, O, S and halogens are free to move, so the names are of the starting forms.", "total_charge": 0, "method": {"search": "A learned potential (OrbMol-v2), with a correction for the solvent that we fitted to DFT, searched at random for the complexes, intermediates and saddles, with protons passing directly or by way of the other molecules. It kept only paths on which the named etchant breaks the named bond, though a water may bind the centre too, and which leave the cluster's other bonds whole. So an attack by another of the molecules, on another bond or on a capping group may be faster. Most of that search ran on a quicker network that we taught to copy the potential, which then refined the lowest. All structures are closed shells, so no path by way of radicals, or of the solid's own electrons and holes, was searched.", "structures_and_vibrations": "B3LYP-D4 in PySCF, in a C-PCM continuum of water with SMD's radii (but at least 2 Å for metals), then converged the lowest candidates, followed each saddle downhill to both its ends by relaxations in short steps, and gave the vibrations, by differences of its forces. Its basis is def2-SVP on H to F, and def2-TZVP on heavier atoms without the main groups' f functions, with diffuse functions on N, chalcogens and halogens. Every structure, vibration and energy here is from DFT or beyond. ", "energies": "Final energies are single points by PySCF, in the def2-TZVPD basis with density fitting, in SMD's continuum of water at 25 °C, with SMD18's radii for Br and I and at least 2 Å for each metal. Elements past Kr have def2's scalar-relativistic core potentials, and there is no other relativity, no spin–orbit coupling and no counterpoise correction. The second continuum is C-PCM, with 1.2 times the van der Waals radii (1.32 Å for H, and at least 2.4 Å for metals) and no surface tensions. The values in a vacuum are on the same structures. There most ions with two or more negative charges don't bind their last electrons, which only the basis holds in. CCSD(T) is a composite estimate of its basis limit in a vacuum, with ωB97M-V's solvation energy added: Hartree–Fock in quadruple zeta, MP2's correlation extrapolated from triple and quadruple zeta (both by PySCF), and Psi4's DLPNO-CCSD(T) less its local MP2 in triple zeta, with its normal cut-offs, but for a tight one on pairs and looser ones on triples. The bases are jun-cc-pV(n+d)Z for H, B to F and Al to Cl, cc-pwCVnZ for the d block, and aug-cc-pwCVnZ less its highest diffuse shell for the heavier p block, with core potentials from Cu on. The d block's outer cores and the heavier p block's d shells are correlated, and other cores are frozen. On 14 small reactions of ours, the local approximation was 0.014 eV (0.6% of their mean size) from canonical CCSD(T) on average, and at most 0.04 eV (3%), and bound every complex a little too weakly.", "charges_and_bond_orders": "Charges, Wiberg's bond orders (both in intrinsic atomic orbitals) and frontier levels are ωB97M-V's in SMD. Atoms are numbered by their lines in that point's own structure, and angles are in degrees.", "free_energies": "A free energy adds to each method's energy the zero-point and thermal terms of a rigid rotor and harmonic oscillator, with Grimme's free-rotor entropy for soft modes, at 1 mol/L. Each state is the lowest arrangement that was found for it, with no symmetry number or entropy of conformers, so values are for one bond. Changes of conformer and of hydrogen bonds, the moves of protons away from an intermediate's centre or within the reactants' and products' complexes, and a metal's uptake of water are all taken to be fast.", "barriers_and_rates": "The barrier is the largest rise in free energy along the path, from the separate reactants, their complex, or any intermediate that is reached before that rise's top. B3LYP-D4, with estimated thermal terms, judges which minima off the path are so reached. But where such a minimum seemed deep enough to raise the barrier, and its way in lay within about 30 kJ/mol of that top, ωB97M-V at 25 °C settles it for all methods. Every method's barrier is along the path that is lowest by ωB97M-V, which needn't be its own lowest. Rates are Eyring's, with no tunnelling or recrossing. The continuum is that of pure water at 25 °C at every temperature, which is a rough stand-in for a hot or concentrated bath, and its own entropy is counted in the energy. Bringing molecules together costs a gas's entropy here, so a barrier from the separate reactants probably grows too fast with temperature, by roughly 15 kJ/mol in 100 K, and these rates give no reliable activation energy."}, "known_errors": "These calculations missed their check against measurements, in every method. On 31 measured rates of molecules in water, ωB97M-V's barriers are 13 kJ/mol (17%) off on average, which is over a hundredfold in rate. It orders 49 of 53 clearly different pairs of molecules' rates rightly, but its differences are about as far off as the measured ones are large. Against 19 etch rates of Si, Ge and their compounds, each taken as one site's barrier, it's 27 kJ/mol (30%) off, and orders only 16 of 21 clear pairs rightly, so it doesn't predict selectivities. Its 22 activation energies are 30 kJ/mol (51%) too low on average. No molecule tested an oxidation, fluoride's attack on Si, or any bond of Si or Ge but Si–O, and nothing tested HfO₂, ZrO₂, a low-k film or any III–V compound but AlN. For Si–N bonds, ωB97M-V's barriers are 38 kJ/mol (40%) too low on average against six etch rates of silicon nitride, and they wrongly make it faster than silica in dilute HF. Water's own path also runs in such a bath, so a barrier above water's doesn't mean that this etchant slows the step. In our own tests, three new searches in place of the one, with an earlier and less thorough way of following them up, moved 102 barriers by 4 kJ/mol (6%) on average, 13 of them by over 10, and by at most 26. Converging and vibrating the structures again in a triple-zeta basis on every atom moved 21 smaller cases' barriers by 1.2 kJ/mol (1.4%) on average, and by at most 4. The forces leave out the grid's response. Adding it, on a finer grid, moved 34 structures' free energies by 0.3 kJ/mol on average (0.4% of a typical barrier), and by at most 3.", "separate_reactants": {"about": "The zero of every level is the cluster alone at 1 mol/L, and the etchant together with its waters at 1 mol/L, each in the continuum.", "cluster": {"centre": "Si2", "centre's_charge": 1.79, "centre's_neighbours": [{"atoms": "Si2–N5", "group": "N(Si)(Si), which leaves", "length_ang": 1.739, "bond_order": 0.7, "charge": -1.34, "hydrogen_bonds_accepted": 0}, {"atoms": "Si2–N1", "group": "NH₂", "length_ang": 1.707, "bond_order": 0.82, "charge": -1.05, "hydrogen_bonds_accepted": 0, "angle_from_the_leaving_atom": 119}, {"atoms": "Si2–N3", "group": "NH₂", "length_ang": 1.704, "bond_order": 0.83, "charge": -1.05, "hydrogen_bonds_accepted": 0, "angle_from_the_leaving_atom": 107}, {"atoms": "Si2–O4", "group": "OH", "length_ang": 1.661, "bond_order": 0.71, "charge": -0.91, "hydrogen_bonds_accepted": 0, "angle_from_the_leaving_atom": 101}], "highest_filled_eV": -9.498, "lowest_empty_eV": 0.801}, "etchant_with_its_waters": {"molecules": "H₃PO₄ + 4 H₂O", "highest_filled_eV": -11.133}}, "mechanism": "associative: the centre takes a new group, and the bond breaks afterwards", "lowest_path_found": [{"point": "the reactants' complex", "molecules": "Si₃H₁₂N₃O⁺ + H₂PO₄⁻ + 4 H₂O", "free_energy_at_25_C_kJ_per_mol": {"ωB97M-V": 4.5, "PBE0-D3(BJ)": -9.0, "r²SCAN-D4": -7.8, "LC-ωPBE-D3(BJ)": -1.6, "ωB97M-V in C-PCM": 12.1}, "energy_without_thermal_terms_by_ωB97M-V_kJ_per_mol": -71.8, "centre": "Si2", "centre's_charge": 1.82, "centre's_neighbours": [{"atoms": "Si2–N5", "group": "N(Si)(Si), which leaves", "length_ang": 1.706, "bond_order": 0.8, "charge": -1.33, "hydrogen_bonds_accepted": 0}, {"atoms": "Si2–N1", "group": "NH₂", "length_ang": 1.714, "bond_order": 0.8, "charge": -1.01, "hydrogen_bonds_accepted": 1, "angle_from_the_leaving_atom": 118}, {"atoms": "Si2–N3", "group": "NH₃", "length_ang": 1.836, "bond_order": 0.55, "charge": -0.8, "hydrogen_bonds_accepted": 0, "angle_from_the_leaving_atom": 108}, {"atoms": "Si2–O4", "group": "OH", "length_ang": 1.609, "bond_order": 0.85, "charge": -0.91, "hydrogen_bonds_accepted": 0, "angle_from_the_leaving_atom": 107}]}, {"point": "saddle 1", "what": "Between the two ends of its descents, Si2–O13 forms.", "unstable_mode_per_cm": "45i", "that_mode_mostly_changes": ["Si2–O13"], "free_energy_at_25_C_kJ_per_mol": {"ωB97M-V": 4.5, "PBE0-D3(BJ)": 0.6, "r²SCAN-D4": -3.3, "LC-ωPBE-D3(BJ)": -0.4, "ωB97M-V in C-PCM": 10.7}, "energy_without_thermal_terms_by_ωB97M-V_kJ_per_mol": -76.9, "centre": "Si2", "centre's_charge": 1.79, "centre's_neighbours": [{"atoms": "Si2–N5", "group": "N(Si)(Si), which leaves", "length_ang": 1.712, "bond_order": 0.76, "charge": -1.33, "hydrogen_bonds_accepted": 0}, {"atoms": "Si2–N1", "group": "NH₃", "length_ang": 1.874, "bond_order": 0.52, "charge": -0.77, "hydrogen_bonds_accepted": 0, "angle_from_the_leaving_atom": 103}, {"atoms": "Si2–N3", "group": "NH₂", "length_ang": 1.707, "bond_order": 0.82, "charge": -1.01, "hydrogen_bonds_accepted": 1, "angle_from_the_leaving_atom": 118}, {"atoms": "Si2–O4", "group": "OH", "length_ang": 1.618, "bond_order": 0.83, "charge": -0.91, "hydrogen_bonds_accepted": 0, "angle_from_the_leaving_atom": 114}, {"atoms": "Si2–O13", "group": "O(P)", "length_ang": 2.616, "bond_order": 0.12, "charge": -1.04, "hydrogen_bonds_accepted": 1, "angle_from_the_leaving_atom": 84}]}, {"point": "intermediate 1", "what": "an adduct", "molecules": "Si₃H₁₄PN₃O₅ + 4 H₂O", "free_energy_at_25_C_kJ_per_mol": {"ωB97M-V": -27.2, "PBE0-D3(BJ)": -32.9, "r²SCAN-D4": -34.9, "LC-ωPBE-D3(BJ)": -34.7, "ωB97M-V in C-PCM": -21.3}, "energy_without_thermal_terms_by_ωB97M-V_kJ_per_mol": -109.0, "centre": "Si2", "centre's_charge": 1.75, "centre's_neighbours": [{"atoms": "Si2–N5", "group": "N(Si)(Si), which leaves", "length_ang": 1.757, "bond_order": 0.66, "charge": -1.34, "hydrogen_bonds_accepted": 0}, {"atoms": "Si2–N1", "group": "NH₃", "length_ang": 2.005, "bond_order": 0.4, "charge": -0.76, "hydrogen_bonds_accepted": 0, "angle_from_the_leaving_atom": 91}, {"atoms": "Si2–N3", "group": "NH₂", "length_ang": 1.73, "bond_order": 0.8, "charge": -1.0, "hydrogen_bonds_accepted": 1, "angle_from_the_leaving_atom": 120}, {"atoms": "Si2–O4", "group": "OH", "length_ang": 1.663, "bond_order": 0.74, "charge": -0.9, "hydrogen_bonds_accepted": 0, "angle_from_the_leaving_atom": 114}, {"atoms": "Si2–O13", "group": "O(P)", "length_ang": 1.824, "bond_order": 0.48, "charge": -0.98, "hydrogen_bonds_accepted": 0, "angle_from_the_leaving_atom": 93}]}, {"point": "saddle 2", "what": "Between the two ends of its descents, H37 moves from O16 to N3.", "unstable_mode_per_cm": "180i", "that_mode_mostly_changes": ["N3–H37", "O16–H37"], "free_energy_at_25_C_kJ_per_mol": {"ωB97M-V": -5.0, "PBE0-D3(BJ)": -16.9, "r²SCAN-D4": -21.5, "LC-ωPBE-D3(BJ)": -16.2, "ωB97M-V in C-PCM": 7.4}, "energy_without_thermal_terms_by_ωB97M-V_kJ_per_mol": -89.6, "centre": "Si2", "centre's_charge": 1.77, "centre's_neighbours": [{"atoms": "Si2–N5", "group": "N(Si)(Si), which leaves", "length_ang": 1.747, "bond_order": 0.72, "charge": -1.33, "hydrogen_bonds_accepted": 0}, {"atoms": "Si2–N1", "group": "NH₃", "length_ang": 2.02, "bond_order": 0.41, "charge": -0.77, "hydrogen_bonds_accepted": 0, "angle_from_the_leaving_atom": 93}, {"atoms": "Si2–N3", "group": "NH₂", "length_ang": 1.782, "bond_order": 0.68, "charge": -0.95, "hydrogen_bonds_accepted": 1, "angle_from_the_leaving_atom": 119}, {"atoms": "Si2–O4", "group": "OH", "length_ang": 1.661, "bond_order": 0.75, "charge": -0.91, "hydrogen_bonds_accepted": 0, "angle_from_the_leaving_atom": 121}, {"atoms": "Si2–O13", "group": "O(P)", "length_ang": 1.781, "bond_order": 0.51, "charge": -0.98, "hydrogen_bonds_accepted": 0, "angle_from_the_leaving_atom": 91}], "other_changing_bonds": [{"atoms": "N3–H37", "length_ang": 1.491, "bond_order": 0.28}, {"atoms": "O16–H37", "length_ang": 1.096, "bond_order": 0.56}]}, {"point": "intermediate 2", "what": "an adduct", "molecules": "Si₃H₁₄PN₃O₅ + 4 H₂O", "free_energy_at_25_C_kJ_per_mol": {"ωB97M-V": -51.3, "PBE0-D3(BJ)": -56.8, "r²SCAN-D4": -55.9, "LC-ωPBE-D3(BJ)": -62.4, "ωB97M-V in C-PCM": -38.1}, "energy_without_thermal_terms_by_ωB97M-V_kJ_per_mol": -134.1, "centre": "Si2", "centre's_charge": 1.79, "centre's_neighbours": [{"atoms": "Si2–N5", "group": "N(Si)(Si), which leaves", "length_ang": 1.74, "bond_order": 0.7, "charge": -1.34, "hydrogen_bonds_accepted": 0}, {"atoms": "Si2–N1", "group": "NH₃", "length_ang": 1.962, "bond_order": 0.46, "charge": -0.77, "hydrogen_bonds_accepted": 0, "angle_from_the_leaving_atom": 94}, {"atoms": "Si2–N3", "group": "NH₃", "length_ang": 1.948, "bond_order": 0.46, "charge": -0.76, "hydrogen_bonds_accepted": 0, "angle_from_the_leaving_atom": 95}, {"atoms": "Si2–O4", "group": "OH", "length_ang": 1.658, "bond_order": 0.76, "charge": -0.88, "hydrogen_bonds_accepted": 0, "angle_from_the_leaving_atom": 119}, {"atoms": "Si2–O11", "group": "O(P)", "length_ang": 1.663, "bond_order": 0.67, "charge": -0.98, "hydrogen_bonds_accepted": 0, "angle_from_the_leaving_atom": 111}]}, {"point": "saddle 3", "what": "Between the two ends of its descents, Si2–O15 forms.", "unstable_mode_per_cm": "62i", "that_mode_mostly_changes": ["Si2–O15"], "free_energy_at_25_C_kJ_per_mol": {"ωB97M-V": -33.7, "PBE0-D3(BJ)": -35.2, "r²SCAN-D4": -37.1, "LC-ωPBE-D3(BJ)": -43.4, "ωB97M-V in C-PCM": -18.6}, "energy_without_thermal_terms_by_ωB97M-V_kJ_per_mol": -119.4, "centre": "Si2", "centre's_charge": 1.78, "centre's_neighbours": [{"atoms": "Si2–N5", "group": "N(Si)(Si), which leaves", "length_ang": 1.745, "bond_order": 0.7, "charge": -1.33, "hydrogen_bonds_accepted": 0}, {"atoms": "Si2–N1", "group": "NH₃", "length_ang": 1.921, "bond_order": 0.49, "charge": -0.76, "hydrogen_bonds_accepted": 0, "angle_from_the_leaving_atom": 100}, {"atoms": "Si2–N3", "group": "NH₃", "length_ang": 1.937, "bond_order": 0.47, "charge": -0.75, "hydrogen_bonds_accepted": 0, "angle_from_the_leaving_atom": 99}, {"atoms": "Si2–O4", "group": "OH", "length_ang": 1.683, "bond_order": 0.69, "charge": -0.9, "hydrogen_bonds_accepted": 0, "angle_from_the_leaving_atom": 105}, {"atoms": "Si2–O11", "group": "O(P)", "length_ang": 1.687, "bond_order": 0.62, "charge": -0.98, "hydrogen_bonds_accepted": 0, "angle_from_the_leaving_atom": 102}, {"atoms": "Si2–O15", "group": "OH₂", "length_ang": 2.787, "bond_order": 0.09, "charge": -0.8, "hydrogen_bonds_accepted": 0, "angle_from_the_leaving_atom": 176}]}, {"point": "intermediate 3", "what": "an adduct", "molecules": "Si₃H₁₆PN₃O₆ + 3 H₂O", "free_energy_at_25_C_kJ_per_mol": {"ωB97M-V": -47.7, "PBE0-D3(BJ)": -49.4, "r²SCAN-D4": -51.4, "LC-ωPBE-D3(BJ)": -60.0, "ωB97M-V in C-PCM": -34.1}, "energy_without_thermal_terms_by_ωB97M-V_kJ_per_mol": -139.8, "centre": "Si2", "centre's_charge": 1.75, "centre's_neighbours": [{"atoms": "Si2–N5", "group": "N(Si)(Si), which leaves", "length_ang": 1.798, "bond_order": 0.63, "charge": -1.32, "hydrogen_bonds_accepted": 0}, {"atoms": "Si2–N1", "group": "NH₃", "length_ang": 1.936, "bond_order": 0.48, "charge": -0.75, "hydrogen_bonds_accepted": 0, "angle_from_the_leaving_atom": 94}, {"atoms": "Si2–N3", "group": "NH₃", "length_ang": 1.952, "bond_order": 0.46, "charge": -0.74, "hydrogen_bonds_accepted": 0, "angle_from_the_leaving_atom": 93}, {"atoms": "Si2–O4", "group": "OH", "length_ang": 1.716, "bond_order": 0.62, "charge": -0.92, "hydrogen_bonds_accepted": 0, "angle_from_the_leaving_atom": 96}, {"atoms": "Si2–O11", "group": "O(P)", "length_ang": 1.745, "bond_order": 0.54, "charge": -0.98, "hydrogen_bonds_accepted": 0, "angle_from_the_leaving_atom": 92}, {"atoms": "Si2–O15", "group": "OH₂", "length_ang": 1.965, "bond_order": 0.37, "charge": -0.7, "hydrogen_bonds_accepted": 0, "angle_from_the_leaving_atom": 178}]}, {"point": "saddle 4", "what": "Between the two ends of its descents, H36 moves from O15 to O13.", "unstable_mode_per_cm": "686i", "that_mode_mostly_changes": ["O15–H36", "O13–H36"], "free_energy_at_25_C_kJ_per_mol": {"ωB97M-V": -54.2, "PBE0-D3(BJ)": -58.7, "r²SCAN-D4": -62.0, "LC-ωPBE-D3(BJ)": -68.3, "ωB97M-V in C-PCM": -46.5}, "energy_without_thermal_terms_by_ωB97M-V_kJ_per_mol": -135.7, "note": "By ωB97M-V, with the thermal terms, it lies under a neighbouring minimum, and so is no barrier from that side.", "centre": "Si2", "centre's_charge": 1.75, "centre's_neighbours": [{"atoms": "Si2–N5", "group": "N(Si)(Si), which leaves", "length_ang": 1.814, "bond_order": 0.62, "charge": -1.32, "hydrogen_bonds_accepted": 0}, {"atoms": "Si2–N1", "group": "NH₃", "length_ang": 1.945, "bond_order": 0.46, "charge": -0.75, "hydrogen_bonds_accepted": 0, "angle_from_the_leaving_atom": 93}, {"atoms": "Si2–N3", "group": "NH₃", "length_ang": 1.967, "bond_order": 0.44, "charge": -0.74, "hydrogen_bonds_accepted": 0, "angle_from_the_leaving_atom": 91}, {"atoms": "Si2–O4", "group": "OH", "length_ang": 1.723, "bond_order": 0.61, "charge": -0.92, "hydrogen_bonds_accepted": 0, "angle_from_the_leaving_atom": 93}, {"atoms": "Si2–O11", "group": "O(P)", "length_ang": 1.783, "bond_order": 0.5, "charge": -0.97, "hydrogen_bonds_accepted": 0, "angle_from_the_leaving_atom": 90}, {"atoms": "Si2–O15", "group": "OH", "length_ang": 1.845, "bond_order": 0.48, "charge": -0.79, "hydrogen_bonds_accepted": 1, "angle_from_the_leaving_atom": 177}], "other_changing_bonds": [{"atoms": "O13–H36", "length_ang": 1.177, "bond_order": 0.45}, {"atoms": "O15–H36", "length_ang": 1.235, "bond_order": 0.39}]}, {"point": "intermediate 4", "what": "an adduct", "molecules": "Si₃H₁₆PN₃O₆ + 3 H₂O", "free_energy_at_25_C_kJ_per_mol": {"ωB97M-V": -55.2, "PBE0-D3(BJ)": -56.8, "r²SCAN-D4": -58.6, "LC-ωPBE-D3(BJ)": -66.8, "ωB97M-V in C-PCM": -50.2}, "energy_without_thermal_terms_by_ωB97M-V_kJ_per_mol": -140.8, "centre": "Si2", "centre's_charge": 1.75, "centre's_neighbours": [{"atoms": "Si2–N5", "group": "N(Si)(Si), which leaves", "length_ang": 1.825, "bond_order": 0.61, "charge": -1.32, "hydrogen_bonds_accepted": 0}, {"atoms": "Si2–N1", "group": "NH₃", "length_ang": 1.952, "bond_order": 0.46, "charge": -0.75, "hydrogen_bonds_accepted": 0, "angle_from_the_leaving_atom": 92}, {"atoms": "Si2–N3", "group": "NH₃", "length_ang": 1.972, "bond_order": 0.44, "charge": -0.74, "hydrogen_bonds_accepted": 0, "angle_from_the_leaving_atom": 90}, {"atoms": "Si2–O4", "group": "OH", "length_ang": 1.729, "bond_order": 0.6, "charge": -0.92, "hydrogen_bonds_accepted": 0, "angle_from_the_leaving_atom": 92}, {"atoms": "Si2–O11", "group": "O(P)", "length_ang": 1.805, "bond_order": 0.47, "charge": -0.97, "hydrogen_bonds_accepted": 0, "angle_from_the_leaving_atom": 89}, {"atoms": "Si2–O15", "group": "OH", "length_ang": 1.792, "bond_order": 0.54, "charge": -0.86, "hydrogen_bonds_accepted": 1, "angle_from_the_leaving_atom": 176}]}, {"point": "saddle 5", "what": "Between the two ends of its descents, Si2–O11 breaks.", "unstable_mode_per_cm": "72i", "that_mode_mostly_changes": ["Si2–O11"], "free_energy_at_25_C_kJ_per_mol": {"ωB97M-V": -22.5, "PBE0-D3(BJ)": -16.8, "r²SCAN-D4": -23.2, "LC-ωPBE-D3(BJ)": -27.0, "ωB97M-V in C-PCM": -14.8}, "energy_without_thermal_terms_by_ωB97M-V_kJ_per_mol": -105.7, "centre": "Si2", "centre's_charge": 1.76, "centre's_neighbours": [{"atoms": "Si2–N5", "group": "N(Si)(Si), which leaves", "length_ang": 1.766, "bond_order": 0.67, "charge": -1.33, "hydrogen_bonds_accepted": 0}, {"atoms": "Si2–N1", "group": "NH₃", "length_ang": 1.948, "bond_order": 0.46, "charge": -0.74, "hydrogen_bonds_accepted": 0, "angle_from_the_leaving_atom": 97}, {"atoms": "Si2–N3", "group": "NH₃", "length_ang": 1.951, "bond_order": 0.47, "charge": -0.75, "hydrogen_bonds_accepted": 0, "angle_from_the_leaving_atom": 98}, {"atoms": "Si2–O4", "group": "OH", "length_ang": 1.704, "bond_order": 0.65, "charge": -0.87, "hydrogen_bonds_accepted": 1, "angle_from_the_leaving_atom": 101}, {"atoms": "Si2–O11", "group": "O(P)", "length_ang": 2.424, "bond_order": 0.18, "charge": -1.02, "hydrogen_bonds_accepted": 1, "angle_from_the_leaving_atom": 176}, {"atoms": "Si2–O15", "group": "OH", "length_ang": 1.693, "bond_order": 0.66, "charge": -0.91, "hydrogen_bonds_accepted": 0, "angle_from_the_leaving_atom": 98}], "other_imaginary_modes_counted_as_real_per_cm": ["28i"]}, {"point": "intermediate 5", "what": "an adduct", "molecules": "Si₃H₁₄N₃O₂⁺ + H₂PO₄⁻ + 3 H₂O", "free_energy_at_25_C_kJ_per_mol": {"ωB97M-V": -48.1, "PBE0-D3(BJ)": -51.6, "r²SCAN-D4": -56.3, "LC-ωPBE-D3(BJ)": -54.7, "ωB97M-V in C-PCM": -41.6}, "energy_without_thermal_terms_by_ωB97M-V_kJ_per_mol": -137.9, "centre": "Si2", "centre's_charge": 1.78, "centre's_neighbours": [{"atoms": "Si2–N5", "group": "N(Si)(Si), which leaves", "length_ang": 1.751, "bond_order": 0.68, "charge": -1.34, "hydrogen_bonds_accepted": 0}, {"atoms": "Si2–N1", "group": "NH₃", "length_ang": 1.969, "bond_order": 0.44, "charge": -0.76, "hydrogen_bonds_accepted": 0, "angle_from_the_leaving_atom": 93}, {"atoms": "Si2–N3", "group": "NH₃", "length_ang": 1.965, "bond_order": 0.45, "charge": -0.76, "hydrogen_bonds_accepted": 0, "angle_from_the_leaving_atom": 93}, {"atoms": "Si2–O4", "group": "OH", "length_ang": 1.646, "bond_order": 0.78, "charge": -0.91, "hydrogen_bonds_accepted": 0, "angle_from_the_leaving_atom": 116}, {"atoms": "Si2–O15", "group": "OH", "length_ang": 1.665, "bond_order": 0.72, "charge": -0.87, "hydrogen_bonds_accepted": 1, "angle_from_the_leaving_atom": 115}]}, {"point": "saddle 6", "what": "Between the two ends of its descents, Si2–O16 forms.", "unstable_mode_per_cm": "73i", "that_mode_mostly_changes": ["Si2–O16"], "free_energy_at_25_C_kJ_per_mol": {"ωB97M-V": -13.8, "PBE0-D3(BJ)": -10.5, "r²SCAN-D4": -18.2, "LC-ωPBE-D3(BJ)": -16.2, "ωB97M-V in C-PCM": -0.2}, "energy_without_thermal_terms_by_ωB97M-V_kJ_per_mol": -107.6, "centre": "Si2", "centre's_charge": 1.77, "centre's_neighbours": [{"atoms": "Si2–N5", "group": "N(Si)(Si), which leaves", "length_ang": 1.763, "bond_order": 0.67, "charge": -1.33, "hydrogen_bonds_accepted": 0}, {"atoms": "Si2–N1", "group": "NH₃", "length_ang": 1.965, "bond_order": 0.46, "charge": -0.75, "hydrogen_bonds_accepted": 0, "angle_from_the_leaving_atom": 97}, {"atoms": "Si2–N3", "group": "NH₃", "length_ang": 1.931, "bond_order": 0.47, "charge": -0.75, "hydrogen_bonds_accepted": 0, "angle_from_the_leaving_atom": 98}, {"atoms": "Si2–O4", "group": "OH", "length_ang": 1.693, "bond_order": 0.67, "charge": -0.9, "hydrogen_bonds_accepted": 0, "angle_from_the_leaving_atom": 102}, {"atoms": "Si2–O8", "group": "OH", "length_ang": 1.689, "bond_order": 0.66, "charge": -0.88, "hydrogen_bonds_accepted": 1, "angle_from_the_leaving_atom": 99}, {"atoms": "Si2–O16", "group": "OH₂", "length_ang": 2.471, "bond_order": 0.16, "charge": -0.76, "hydrogen_bonds_accepted": 0, "angle_from_the_leaving_atom": 179}]}, {"point": "intermediate 6", "what": "an adduct", "molecules": "Si₃H₁₆N₃O₃⁺ + H₂PO₄⁻ + 2 H₂O", "free_energy_at_25_C_kJ_per_mol": {"ωB97M-V": -25.6, "PBE0-D3(BJ)": -23.2, "r²SCAN-D4": -29.7, "LC-ωPBE-D3(BJ)": -32.8, "ωB97M-V in C-PCM": -8.4}, "energy_without_thermal_terms_by_ωB97M-V_kJ_per_mol": -118.7, "centre": "Si2", "centre's_charge": 1.75, "centre's_neighbours": [{"atoms": "Si2–N5", "group": "N(Si)(Si), which leaves", "length_ang": 1.802, "bond_order": 0.62, "charge": -1.33, "hydrogen_bonds_accepted": 0}, {"atoms": "Si2–N1", "group": "NH₃", "length_ang": 1.966, "bond_order": 0.45, "charge": -0.75, "hydrogen_bonds_accepted": 0, "angle_from_the_leaving_atom": 93}, {"atoms": "Si2–N3", "group": "NH₃", "length_ang": 1.932, "bond_order": 0.47, "charge": -0.75, "hydrogen_bonds_accepted": 0, "angle_from_the_leaving_atom": 94}, {"atoms": "Si2–O4", "group": "OH", "length_ang": 1.719, "bond_order": 0.62, "charge": -0.91, "hydrogen_bonds_accepted": 0, "angle_from_the_leaving_atom": 96}, {"atoms": "Si2–O8", "group": "OH", "length_ang": 1.727, "bond_order": 0.6, "charge": -0.86, "hydrogen_bonds_accepted": 1, "angle_from_the_leaving_atom": 95}, {"atoms": "Si2–O16", "group": "OH₂", "length_ang": 2.003, "bond_order": 0.35, "charge": -0.7, "hydrogen_bonds_accepted": 0, "angle_from_the_leaving_atom": 177}]}, {"point": "saddle 7", "what": "Between the two ends of its descents, H31 moves from O16 to O12.", "unstable_mode_per_cm": "545i", "that_mode_mostly_changes": ["O16–H31", "O12–H31"], "free_energy_at_25_C_kJ_per_mol": {"ωB97M-V": -5.8, "PBE0-D3(BJ)": -9.2, "r²SCAN-D4": -18.3, "LC-ωPBE-D3(BJ)": -17.0, "ωB97M-V in C-PCM": 4.9}, "energy_without_thermal_terms_by_ωB97M-V_kJ_per_mol": -86.7, "note": "By ωB97M-V, with the thermal terms, it lies under a neighbouring minimum, and so is no barrier from that side.", "centre": "Si2", "centre's_charge": 1.74, "centre's_neighbours": [{"atoms": "Si2–N5", "group": "N(Si)(Si), which leaves", "length_ang": 1.878, "bond_order": 0.56, "charge": -1.28, "hydrogen_bonds_accepted": 1}, {"atoms": "Si2–N1", "group": "NH₃", "length_ang": 2.016, "bond_order": 0.42, "charge": -0.75, "hydrogen_bonds_accepted": 0, "angle_from_the_leaving_atom": 176}, {"atoms": "Si2–N3", "group": "NH₃", "length_ang": 1.965, "bond_order": 0.46, "charge": -0.75, "hydrogen_bonds_accepted": 0, "angle_from_the_leaving_atom": 92}, {"atoms": "Si2–O4", "group": "OH", "length_ang": 1.727, "bond_order": 0.62, "charge": -0.92, "hydrogen_bonds_accepted": 0, "angle_from_the_leaving_atom": 93}, {"atoms": "Si2–O8", "group": "OH", "length_ang": 1.734, "bond_order": 0.59, "charge": -0.93, "hydrogen_bonds_accepted": 0, "angle_from_the_leaving_atom": 94}, {"atoms": "Si2–O16", "group": "OH", "length_ang": 1.827, "bond_order": 0.48, "charge": -0.79, "hydrogen_bonds_accepted": 1, "angle_from_the_leaving_atom": 92}], "other_changing_bonds": [{"atoms": "O12–H31", "length_ang": 1.167, "bond_order": 0.46}, {"atoms": "O16–H31", "length_ang": 1.243, "bond_order": 0.38}]}, {"point": "intermediate 7", "what": "an adduct", "molecules": "Si₃H₁₅N₃O₃ + H₃PO₄ + 2 H₂O", "free_energy_at_25_C_kJ_per_mol": {"ωB97M-V": -4.7, "PBE0-D3(BJ)": -7.1, "r²SCAN-D4": -15.9, "LC-ωPBE-D3(BJ)": -14.7, "ωB97M-V in C-PCM": 4.4}, "energy_without_thermal_terms_by_ωB97M-V_kJ_per_mol": -89.2, "centre": "Si2", "centre's_charge": 1.74, "centre's_neighbours": [{"atoms": "Si2–N5", "group": "N(Si)(Si), which leaves", "length_ang": 1.894, "bond_order": 0.54, "charge": -1.27, "hydrogen_bonds_accepted": 1}, {"atoms": "Si2–N1", "group": "NH₃", "length_ang": 2.022, "bond_order": 0.41, "charge": -0.75, "hydrogen_bonds_accepted": 0, "angle_from_the_leaving_atom": 177}, {"atoms": "Si2–N3", "group": "NH₃", "length_ang": 1.97, "bond_order": 0.45, "charge": -0.74, "hydrogen_bonds_accepted": 0, "angle_from_the_leaving_atom": 92}, {"atoms": "Si2–O4", "group": "OH", "length_ang": 1.733, "bond_order": 0.61, "charge": -0.92, "hydrogen_bonds_accepted": 0, "angle_from_the_leaving_atom": 93}, {"atoms": "Si2–O8", "group": "OH", "length_ang": 1.739, "bond_order": 0.58, "charge": -0.93, "hydrogen_bonds_accepted": 0, "angle_from_the_leaving_atom": 93}, {"atoms": "Si2–O16", "group": "OH", "length_ang": 1.788, "bond_order": 0.53, "charge": -0.84, "hydrogen_bonds_accepted": 1, "angle_from_the_leaving_atom": 93}]}, {"point": "saddle 8", "what": "Between the two ends of its descents, H30 moves from O11 to N5.", "unstable_mode_per_cm": "174i", "that_mode_mostly_changes": ["N5–H30"], "free_energy_at_25_C_kJ_per_mol": {"ωB97M-V": 3.2, "PBE0-D3(BJ)": 7.3, "r²SCAN-D4": -2.0, "LC-ωPBE-D3(BJ)": -2.4, "ωB97M-V in C-PCM": 14.7}, "energy_without_thermal_terms_by_ωB97M-V_kJ_per_mol": -83.2, "centre": "Si2", "centre's_charge": 1.74, "centre's_neighbours": [{"atoms": "Si2–N5", "group": "N(Si)(Si), which leaves", "length_ang": 1.849, "bond_order": 0.58, "charge": -1.32, "hydrogen_bonds_accepted": 0}, {"atoms": "Si2–N1", "group": "NH₃", "length_ang": 2.061, "bond_order": 0.39, "charge": -0.75, "hydrogen_bonds_accepted": 0, "angle_from_the_leaving_atom": 175}, {"atoms": "Si2–N3", "group": "NH₃", "length_ang": 1.979, "bond_order": 0.44, "charge": -0.74, "hydrogen_bonds_accepted": 0, "angle_from_the_leaving_atom": 91}, {"atoms": "Si2–O4", "group": "OH", "length_ang": 1.733, "bond_order": 0.62, "charge": -0.94, "hydrogen_bonds_accepted": 0, "angle_from_the_leaving_atom": 97}, {"atoms": "Si2–O8", "group": "OH", "length_ang": 1.745, "bond_order": 0.58, "charge": -0.93, "hydrogen_bonds_accepted": 0, "angle_from_the_leaving_atom": 94}, {"atoms": "Si2–O16", "group": "OH", "length_ang": 1.802, "bond_order": 0.52, "charge": -0.82, "hydrogen_bonds_accepted": 2, "angle_from_the_leaving_atom": 94}], "other_changing_bonds": [{"atoms": "N5–H30", "length_ang": 2.624, "bond_order": 0}]}, {"point": "intermediate 8", "what": "an adduct", "molecules": "Si₃H₁₆N₃O₃⁺ + H₂PO₄⁻ + 2 H₂O", "free_energy_at_25_C_kJ_per_mol": {"ωB97M-V": -33.2, "PBE0-D3(BJ)": -29.0, "r²SCAN-D4": -35.3, "LC-ωPBE-D3(BJ)": -42.3, "ωB97M-V in C-PCM": -18.6}, "energy_without_thermal_terms_by_ωB97M-V_kJ_per_mol": -131.5, "centre": "Si2", "centre's_charge": 1.75, "centre's_neighbours": [{"atoms": "Si2–N5", "group": "NH(Si)(Si), which leaves", "length_ang": 2.016, "bond_order": 0.42, "charge": -1.09, "hydrogen_bonds_accepted": 0}, {"atoms": "Si2–N1", "group": "NH₃", "length_ang": 1.976, "bond_order": 0.44, "charge": -0.75, "hydrogen_bonds_accepted": 0, "angle_from_the_leaving_atom": 176}, {"atoms": "Si2–N3", "group": "NH₃", "length_ang": 1.952, "bond_order": 0.47, "charge": -0.76, "hydrogen_bonds_accepted": 0, "angle_from_the_leaving_atom": 87}, {"atoms": "Si2–O4", "group": "OH", "length_ang": 1.718, "bond_order": 0.63, "charge": -0.93, "hydrogen_bonds_accepted": 0, "angle_from_the_leaving_atom": 92}, {"atoms": "Si2–O8", "group": "OH", "length_ang": 1.729, "bond_order": 0.6, "charge": -0.92, "hydrogen_bonds_accepted": 0, "angle_from_the_leaving_atom": 90}, {"atoms": "Si2–O16", "group": "OH", "length_ang": 1.76, "bond_order": 0.57, "charge": -0.86, "hydrogen_bonds_accepted": 2, "angle_from_the_leaving_atom": 90}]}, {"point": "saddle 9", "what": "Between the two ends of its descents, Si2–N5 breaks.", "unstable_mode_per_cm": "38i", "that_mode_mostly_changes": ["Si2–N5"], "free_energy_at_25_C_kJ_per_mol": {"ωB97M-V": -21.7, "PBE0-D3(BJ)": -16.4, "r²SCAN-D4": -26.1, "LC-ωPBE-D3(BJ)": -25.0, "ωB97M-V in C-PCM": -3.3}, "energy_without_thermal_terms_by_ωB97M-V_kJ_per_mol": -113.4, "centre": "Si2", "centre's_charge": 1.81, "centre's_neighbours": [{"atoms": "Si2–N5", "group": "NH(Si)(Si), which leaves", "length_ang": 2.877, "bond_order": 0.08, "charge": -1.17, "hydrogen_bonds_accepted": 0}, {"atoms": "Si2–N1", "group": "NH₃", "length_ang": 1.894, "bond_order": 0.49, "charge": -0.77, "hydrogen_bonds_accepted": 0, "angle_from_the_leaving_atom": 173}, {"atoms": "Si2–N3", "group": "NH₃", "length_ang": 1.927, "bond_order": 0.49, "charge": -0.77, "hydrogen_bonds_accepted": 0, "angle_from_the_leaving_atom": 81}, {"atoms": "Si2–O4", "group": "OH", "length_ang": 1.694, "bond_order": 0.69, "charge": -0.92, "hydrogen_bonds_accepted": 0, "angle_from_the_leaving_atom": 88}, {"atoms": "Si2–O8", "group": "OH", "length_ang": 1.687, "bond_order": 0.69, "charge": -0.9, "hydrogen_bonds_accepted": 0, "angle_from_the_leaving_atom": 80}, {"atoms": "Si2–O16", "group": "OH", "length_ang": 1.714, "bond_order": 0.64, "charge": -0.86, "hydrogen_bonds_accepted": 2, "angle_from_the_leaving_atom": 82}], "other_imaginary_modes_counted_as_real_per_cm": ["76i"]}, {"point": "the products' complex", "molecules": "SiH₉N₂O₃⁺ + H₂PO₄⁻ + Si₂H₇N + 2 H₂O", "free_energy_at_25_C_kJ_per_mol": {"ωB97M-V": -75.7, "PBE0-D3(BJ)": -75.3, "r²SCAN-D4": -84.5, "LC-ωPBE-D3(BJ)": -79.1, "ωB97M-V in C-PCM": -60.6}, "energy_without_thermal_terms_by_ωB97M-V_kJ_per_mol": -157.2, "centre": "Si2", "centre's_charge": 1.85, "centre's_neighbours": [{"atoms": "Si2–N5", "group": "NH(Si)(Si), which leaves", "length_ang": 4.005, "bond_order": 0, "charge": -1.2, "hydrogen_bonds_accepted": 0}, {"atoms": "Si2–N1", "group": "NH₃", "length_ang": 1.956, "bond_order": 0.44, "charge": -0.76, "hydrogen_bonds_accepted": 0}, {"atoms": "Si2–N3", "group": "NH₃", "length_ang": 1.938, "bond_order": 0.47, "charge": -0.77, "hydrogen_bonds_accepted": 0}, {"atoms": "Si2–O4", "group": "OH", "length_ang": 1.662, "bond_order": 0.71, "charge": -0.91, "hydrogen_bonds_accepted": 0}, {"atoms": "Si2–O8", "group": "OH", "length_ang": 1.648, "bond_order": 0.74, "charge": -0.92, "hydrogen_bonds_accepted": 0}, {"atoms": "Si2–O16", "group": "OH", "length_ang": 1.665, "bond_order": 0.72, "charge": -0.92, "hydrogen_bonds_accepted": 0}]}], "another_path": {"mechanism": "associative: the centre takes a new group, and the bond breaks afterwards", "points": ["the reactants' complex", "saddle 1", "intermediate 1", "saddle 2", "intermediate 2", "saddle 3", "intermediate 3", "saddle 4", "intermediate 4", "saddle 5", "intermediate 5", {"point": "saddle 10", "what": "Between the two ends of its descents, H20 moves from N3 to O9 and H30 moves from O12 to N5.", "unstable_mode_per_cm": "893i", "that_mode_mostly_changes": ["N5–H30", "O12–H30"], "free_energy_at_25_C_kJ_per_mol": {"ωB97M-V": 13.4, "PBE0-D3(BJ)": 0.9, "r²SCAN-D4": -3.7, "LC-ωPBE-D3(BJ)": 1.8, "ωB97M-V in C-PCM": 18.4}, "energy_without_thermal_terms_by_ωB97M-V_kJ_per_mol": -59.5, "centre": "Si2", "centre's_charge": 1.76, "centre's_neighbours": [{"atoms": "Si2–N5", "group": "N(Si)(Si), which leaves", "length_ang": 1.896, "bond_order": 0.53, "charge": -1.23, "hydrogen_bonds_accepted": 1}, {"atoms": "Si2–N1", "group": "NH₃", "length_ang": 2.013, "bond_order": 0.43, "charge": -0.77, "hydrogen_bonds_accepted": 0, "angle_from_the_leaving_atom": 175}, {"atoms": "Si2–N3", "group": "NH₂", "length_ang": 1.761, "bond_order": 0.72, "charge": -0.97, "hydrogen_bonds_accepted": 1, "angle_from_the_leaving_atom": 93}, {"atoms": "Si2–O4", "group": "OH", "length_ang": 1.664, "bond_order": 0.73, "charge": -0.89, "hydrogen_bonds_accepted": 0, "angle_from_the_leaving_atom": 92}, {"atoms": "Si2–O8", "group": "OH", "length_ang": 1.674, "bond_order": 0.68, "charge": -0.87, "hydrogen_bonds_accepted": 1, "angle_from_the_leaving_atom": 88}], "other_changing_bonds": [{"atoms": "N3–H20", "length_ang": 1.583, "bond_order": 0.2}, {"atoms": "N5–H30", "length_ang": 1.374, "bond_order": 0.35}, {"atoms": "O9–H20", "length_ang": 1.046, "bond_order": 0.63}, {"atoms": "O12–H30", "length_ang": 1.162, "bond_order": 0.47}]}, {"point": "intermediate 9", "what": "an adduct", "molecules": "Si₃H₁₄N₃O₂⁺ + H₂PO₄⁻ + 3 H₂O", "free_energy_at_25_C_kJ_per_mol": {"ωB97M-V": -4.4, "PBE0-D3(BJ)": -4.5, "r²SCAN-D4": -8.4, "LC-ωPBE-D3(BJ)": -11.4, "ωB97M-V in C-PCM": 10.7}, "energy_without_thermal_terms_by_ωB97M-V_kJ_per_mol": -93.6, "centre": "Si2", "centre's_charge": 1.77, "centre's_neighbours": [{"atoms": "Si2–N5", "group": "NH(Si)(Si), which leaves", "length_ang": 1.981, "bond_order": 0.44, "charge": -1.1, "hydrogen_bonds_accepted": 0}, {"atoms": "Si2–N1", "group": "NH₃", "length_ang": 1.967, "bond_order": 0.46, "charge": -0.77, "hydrogen_bonds_accepted": 0, "angle_from_the_leaving_atom": 178}, {"atoms": "Si2–N3", "group": "NH₂", "length_ang": 1.74, "bond_order": 0.76, "charge": -0.99, "hydrogen_bonds_accepted": 1, "angle_from_the_leaving_atom": 92}, {"atoms": "Si2–O4", "group": "OH", "length_ang": 1.662, "bond_order": 0.71, "charge": -0.88, "hydrogen_bonds_accepted": 1, "angle_from_the_leaving_atom": 87}, {"atoms": "Si2–O8", "group": "OH", "length_ang": 1.659, "bond_order": 0.73, "charge": -0.89, "hydrogen_bonds_accepted": 0, "angle_from_the_leaving_atom": 88}]}, {"point": "saddle 11", "what": "Between the two ends of its descents, H20 moves from O9 to N3.", "unstable_mode_per_cm": "926i", "that_mode_mostly_changes": ["O9–H20", "N3–H20"], "free_energy_at_25_C_kJ_per_mol": {"ωB97M-V": 9.7, "PBE0-D3(BJ)": 2.7, "r²SCAN-D4": -3.9, "LC-ωPBE-D3(BJ)": -2.2, "ωB97M-V in C-PCM": 28.5}, "energy_without_thermal_terms_by_ωB97M-V_kJ_per_mol": -75.6, "note": "By ωB97M-V, with the thermal terms, it lies under a neighbouring minimum, and so is no barrier from that side.", "centre": "Si2", "centre's_charge": 1.79, "centre's_neighbours": [{"atoms": "Si2–N5", "group": "NH(Si)(Si), which leaves", "length_ang": 1.96, "bond_order": 0.46, "charge": -1.1, "hydrogen_bonds_accepted": 0}, {"atoms": "Si2–N1", "group": "NH₃", "length_ang": 1.962, "bond_order": 0.47, "charge": -0.77, "hydrogen_bonds_accepted": 0, "angle_from_the_leaving_atom": 179}, {"atoms": "Si2–N3", "group": "NH₃", "length_ang": 1.791, "bond_order": 0.65, "charge": -0.89, "hydrogen_bonds_accepted": 0, "angle_from_the_leaving_atom": 91}, {"atoms": "Si2–O4", "group": "OH", "length_ang": 1.649, "bond_order": 0.74, "charge": -0.88, "hydrogen_bonds_accepted": 1, "angle_from_the_leaving_atom": 87}, {"atoms": "Si2–O8", "group": "OH", "length_ang": 1.65, "bond_order": 0.75, "charge": -0.88, "hydrogen_bonds_accepted": 0, "angle_from_the_leaving_atom": 88}], "other_changing_bonds": [{"atoms": "N3–H20", "length_ang": 1.275, "bond_order": 0.44}, {"atoms": "O9–H20", "length_ang": 1.233, "bond_order": 0.4}]}, {"point": "intermediate 10", "what": "an adduct", "molecules": "Si₃H₁₅N₃O₂²⁺ + HPO₄²⁻ + 3 H₂O", "free_energy_at_25_C_kJ_per_mol": {"ωB97M-V": 16.8, "PBE0-D3(BJ)": 11.1, "r²SCAN-D4": 6.1, "LC-ωPBE-D3(BJ)": 5.0, "ωB97M-V in C-PCM": 39.6}, "energy_without_thermal_terms_by_ωB97M-V_kJ_per_mol": -79.9, "centre": "Si2", "centre's_charge": 1.8, "centre's_neighbours": [{"atoms": "Si2–N5", "group": "NH(Si)(Si), which leaves", "length_ang": 1.94, "bond_order": 0.48, "charge": -1.1, "hydrogen_bonds_accepted": 0}, {"atoms": "Si2–N1", "group": "NH₃", "length_ang": 1.956, "bond_order": 0.48, "charge": -0.77, "hydrogen_bonds_accepted": 0, "angle_from_the_leaving_atom": 178}, {"atoms": "Si2–N3", "group": "NH₃", "length_ang": 1.837, "bond_order": 0.58, "charge": -0.81, "hydrogen_bonds_accepted": 0, "angle_from_the_leaving_atom": 91}, {"atoms": "Si2–O4", "group": "OH", "length_ang": 1.641, "bond_order": 0.76, "charge": -0.88, "hydrogen_bonds_accepted": 1, "angle_from_the_leaving_atom": 88}, {"atoms": "Si2–O8", "group": "OH", "length_ang": 1.644, "bond_order": 0.77, "charge": -0.88, "hydrogen_bonds_accepted": 0, "angle_from_the_leaving_atom": 89}]}, {"point": "saddle 12", "what": "Between the two ends of its descents, Si2–N5 breaks.", "unstable_mode_per_cm": "200i", "that_mode_mostly_changes": ["Si2–N5"], "free_energy_at_25_C_kJ_per_mol": {"ωB97M-V": 26.3, "PBE0-D3(BJ)": 16.6, "r²SCAN-D4": 11.0, "LC-ωPBE-D3(BJ)": 19.0, "ωB97M-V in C-PCM": 40.3}, "energy_without_thermal_terms_by_ωB97M-V_kJ_per_mol": -56.9, "centre": "Si2", "centre's_charge": 1.86, "centre's_neighbours": [{"atoms": "Si2–N5", "group": "NH(Si)(Si), which leaves", "length_ang": 2.457, "bond_order": 0.2, "charge": -1.15, "hydrogen_bonds_accepted": 0}, {"atoms": "Si2–N1", "group": "NH₃", "length_ang": 1.805, "bond_order": 0.61, "charge": -0.82, "hydrogen_bonds_accepted": 0, "angle_from_the_leaving_atom": 81}, {"atoms": "Si2–N3", "group": "NH₃", "length_ang": 1.877, "bond_order": 0.53, "charge": -0.78, "hydrogen_bonds_accepted": 0, "angle_from_the_leaving_atom": 177}, {"atoms": "Si2–O4", "group": "OH", "length_ang": 1.599, "bond_order": 0.85, "charge": -0.93, "hydrogen_bonds_accepted": 0, "angle_from_the_leaving_atom": 83}, {"atoms": "Si2–O8", "group": "OH", "length_ang": 1.622, "bond_order": 0.81, "charge": -0.87, "hydrogen_bonds_accepted": 0, "angle_from_the_leaving_atom": 81}]}, "the products' complex"]}, "net_reaction": {"about": "That bond's reaction with the neutral reagent, between separate molecules in the continuum with no explicit water, each at 1 mol/L but for water, which is pure. Against eight measured equilibria, ωB97M-V's net reactions are 28 kJ/mol (109%) too favourable for the four in which HF replaces a borate's OH, and 6 (47%) off on average for the rest.", "smiles": "N[Si](N)(O)N([SiH3])[SiH3] + O >> N[Si](N)(O)O + [SiH3]N[SiH3]", "free_energy_at_25_C_kJ_per_mol": {"ωB97M-V": -39.5, "PBE0-D3(BJ)": -36.3, "r²SCAN-D4": -42.3, "LC-ωPBE-D3(BJ)": -33.7, "CCSD(T)": -39.2, "ωB97M-V in C-PCM": -41.5}, "energy_without_thermal_terms_by_ωB97M-V_kJ_per_mol": -18.7}, "other_saddles_or_held_points": {"about": "These are the structures' own B3LYP-D4 energies, with no thermal terms, above the reactants' complex. None is on the paths above.", "list": [{"between": ["intermediate 5", "an adduct"], "is_a_saddle": true, "energy_kJ_per_mol": 12.6, "changing_bonds_ang": ["N–H 1.40", "O–H 1.14"]}, {"between": ["intermediate 5", "intermediate 10"], "is_a_saddle": true, "energy_kJ_per_mol": 19.5, "changing_bonds_ang": ["N–H 1.30", "O–H 1.21"]}, {"between": ["an adduct", "an adduct"], "is_a_saddle": true, "energy_kJ_per_mol": 20.0, "changing_bonds_ang": ["O–H 1.27", "O–H 1.15"]}, {"between": ["the reactants' complex", "an adduct"], "is_a_saddle": true, "energy_kJ_per_mol": 22.7, "changing_bonds_ang": ["Si–O 2.33"]}, {"between": ["intermediate 8", "intermediate 10"], "is_a_saddle": true, "energy_kJ_per_mol": 53.7, "changing_bonds_ang": ["Si–O 2.77"]}]}, "starts_in_the_search": 10241, "series": ["Si–N(SiH₃)₂, with NH₂ or OH on the centre, in which what changes is the number of OH groups on the centre", "Si(NH₂)₂(OH)–N(SiH₃)₂ with each etchant"], "structures_ang": {"the separate cluster": ["N 1.987 1.061 -0.650", "Si 0.442 0.920 0.064", "N -0.591 1.899 -0.873", "O 0.625 1.279 1.675", "N -0.298 -0.651 0.162", "Si -0.706 -1.479 -1.315", "Si -0.677 -1.384 1.695", "H 2.804 0.683 -0.176", "H 2.095 1.005 -1.660", "H -1.601 1.843 -0.770", "H -0.300 2.818 -1.198", "H 1.101 2.090 1.905", "H -0.417 -2.929 -1.187", "H 0.102 -0.922 -2.426", "H -2.144 -1.333 -1.663", "H 0.535 -1.674 2.501", "H -1.361 -2.672 1.405", "H -1.596 -0.552 2.509"], "the reactants' complex": ["N 1.381 -0.048 -0.252", "Si 0.292 -1.314 -0.638", "N -1.036 -1.032 0.598", "O -0.380 -1.180 -2.094", "N 0.838 -2.923 -0.485", "Si 1.896 -3.417 0.823", "Si 0.393 -4.118 -1.696", "O 1.087 0.799 2.685", "O -1.114 1.612 1.320", "P -0.933 2.787 0.380", "O 0.090 2.340 -0.779", "O -2.163 3.353 -0.261", "O -0.205 3.987 1.130", "O -3.653 1.634 -1.724", "O -1.256 1.110 -2.956", "O 2.092 3.284 2.244", "H 1.596 0.090 0.741", "H 2.251 -0.023 -0.789", "H -0.854 -1.487 1.502", "H -1.168 -0.003 0.814", "H -0.744 -0.301 -2.447", "H 1.940 -2.310 1.808", "H 1.366 -4.639 1.471", "H 3.266 -3.696 0.328", "H 0.963 -3.793 -3.024", "H 0.964 -5.406 -1.231", "H -1.079 -4.240 -1.809", "H 0.888 0.490 3.581", "H -3.179 2.299 -1.158", "H 0.221 1.082 2.295", "H 0.609 1.501 -0.572", "H -1.939 -1.399 0.272", "H -4.301 2.145 -2.232", "H -2.185 1.235 -2.638", "H -0.742 1.695 -2.362", "H 0.671 3.748 1.566", "H 1.846 2.367 2.529", "H 2.281 3.768 3.063"], "saddle 1": ["N -0.056 -1.286 3.249", "Si -0.230 -0.423 1.595", "N -1.256 0.845 2.100", "O 1.354 -0.184 1.365", "N -0.897 -1.647 0.602", "Si 0.199 -2.673 -0.298", "Si -2.636 -1.776 0.473", "O -1.298 -0.659 -2.500", "O 0.570 2.427 -2.451", "P 0.638 2.012 -0.924", "O 2.008 1.460 -0.563", "O 0.423 3.441 -0.263", "O -0.476 1.061 -0.546", "O 3.100 -0.239 -2.403", "O 0.853 0.299 -3.945", "O 0.289 3.237 2.367", "H 0.562 -2.105 3.183", "H -0.952 -1.632 3.618", "H -1.813 0.723 2.946", "H 0.100 -0.186 -3.529", "H 1.680 0.407 0.620", "H 1.115 -3.369 0.642", "H -0.595 -3.685 -1.029", "H 1.026 -1.906 -1.253", "H -3.224 -1.940 1.828", "H -2.968 -2.962 -0.346", "H -3.244 -0.568 -0.133", "H -2.131 -0.312 -2.849", "H 0.347 -0.679 3.975", "H 0.679 1.642 -3.087", "H -1.783 1.338 1.382", "H 0.402 3.408 0.744", "H 3.883 0.190 -2.781", "H 2.770 0.389 -1.711", "H -1.059 -0.049 -1.756", "H 1.664 -0.032 -3.491", "H -0.203 2.378 2.414", "H 1.158 3.053 2.756"], "intermediate 1": ["N -0.541 -1.293 2.750", "Si -0.597 -0.332 0.991", "N -1.490 0.926 1.772", "O 1.056 -0.515 1.018", "N -1.456 -1.672 0.245", "Si -0.528 -2.874 -0.592", "Si -3.188 -1.634 0.254", "O 2.881 -0.736 -2.421", "O 0.018 1.700 -2.754", "P 0.366 1.656 -1.230", "O 1.810 1.317 -0.949", "O -0.005 3.118 -0.785", "O -0.580 0.654 -0.543", "O 2.864 2.374 1.387", "O 0.708 -0.432 -4.024", "O 0.271 3.245 1.795", "H -0.031 -2.176 2.662", "H -1.469 -1.528 3.115", "H -1.951 0.775 2.666", "H 0.077 -1.148 -3.846", "H 1.537 -0.016 0.327", "H 0.380 -3.600 0.335", "H -1.452 -3.855 -1.210", "H 0.315 -2.280 -1.660", "H -3.712 -1.582 1.645", "H -3.708 -2.856 -0.404", "H -3.726 -0.446 -0.460", "H 2.809 -1.540 -1.883", "H -0.062 -0.755 3.479", "H 0.256 0.851 -3.277", "H -2.042 1.552 1.189", "H 0.078 3.258 0.224", "H 2.595 2.028 0.504", "H 3.475 3.103 1.199", "H 2.563 -0.009 -1.833", "H 1.519 -0.669 -3.500", "H -0.257 2.436 1.997", "H 1.216 2.956 1.818"], "saddle 2": ["N 0.191 -1.535 2.609", "Si -0.311 -0.486 0.956", "N -1.271 0.567 2.026", "O 1.327 -0.249 0.823", "N -1.078 -1.869 0.213", "Si -0.485 -3.501 0.248", "Si -2.446 -1.565 -0.833", "O 2.739 0.169 -2.589", "O -0.665 1.773 -2.611", "P -0.196 1.859 -1.100", "O 1.326 1.845 -0.996", "O -0.853 3.087 -0.509", "O -0.740 0.553 -0.425", "O 2.190 2.971 1.370", "O 0.405 -0.254 -3.909", "O -0.353 2.973 2.000", "H -0.594 -2.021 3.056", "H 0.578 -0.900 3.314", "H -1.486 0.229 2.965", "H 1.317 -0.202 -3.520", "H 1.563 0.409 0.135", "H -1.156 -4.334 1.282", "H -0.710 -4.139 -1.072", "H 0.970 -3.502 0.541", "H -3.344 -0.533 -0.267", "H -3.210 -2.842 -0.897", "H -2.086 -1.210 -2.226", "H 2.274 0.797 -1.977", "H 0.925 -2.230 2.444", "H -0.283 0.998 -3.133", "H -2.159 0.838 1.596", "H -0.623 3.162 1.024", "H 2.751 2.314 1.811", "H 1.991 2.586 0.480", "H 3.010 -0.573 -2.029", "H 0.518 -0.083 -4.856", "H -0.684 1.935 2.116", "H 0.658 2.964 1.941"], "intermediate 2": ["N -2.249 -0.777 -0.042", "Si -0.560 -0.366 0.867", "N 1.216 -0.236 1.658", "O -0.727 -1.718 1.812", "N -1.113 1.160 1.494", "Si -0.796 2.609 0.580", "Si -1.937 1.177 3.029", "O 2.398 -2.870 0.932", "O 0.583 -0.476 -3.073", "P 1.052 -0.907 -1.715", "O 0.111 -0.188 -0.644", "O 2.505 -0.343 -1.396", "O 1.083 -2.385 -1.418", "O -1.462 -3.379 -1.166", "O 0.440 2.206 -3.382", "O 2.661 2.261 -1.791", "H -2.470 -0.066 -0.745", "H -2.176 -1.683 -0.541", "H 1.175 -0.130 2.676", "H 1.754 0.557 1.299", "H -1.526 -2.260 1.743", "H 0.664 2.825 0.412", "H -1.372 3.762 1.308", "H -1.402 2.535 -0.774", "H -1.030 0.767 4.132", "H -3.079 0.227 3.012", "H -2.437 2.544 3.295", "H 3.348 -2.871 0.747", "H 0.414 1.216 -3.306", "H -3.061 -0.834 0.581", "H 1.769 -1.092 1.473", "H 1.850 2.376 -2.351", "H -1.781 -3.643 -2.042", "H -0.523 -3.102 -1.310", "H 1.967 -2.781 0.046", "H -0.347 2.513 -2.906", "H 2.458 2.718 -0.960", "H 2.599 0.652 -1.534"], "saddle 3": ["N 1.191 1.827 -1.088", "Si -0.077 0.428 -1.439", "N -0.826 -1.257 -2.033", "O -0.198 0.885 -3.054", "N -1.491 1.105 -0.673", "Si -1.905 0.631 0.948", "Si -2.469 2.210 -1.595", "O -0.944 -2.807 2.925", "O 1.990 -0.936 1.848", "P 1.541 -1.515 0.525", "O 0.637 -0.421 -0.168", "O 0.576 -2.760 0.760", "O 2.617 -1.964 -0.422", "O 1.965 1.815 1.744", "O 2.288 -0.488 -2.595", "O 0.409 -0.721 4.015", "H 0.886 2.752 -1.406", "H 2.078 1.627 -1.563", "H -0.120 -1.835 -2.502", "H -1.193 -1.817 -1.257", "H 0.331 1.628 -3.374", "H -2.010 -0.842 1.069", "H -3.226 1.215 1.284", "H -0.926 1.112 1.954", "H -3.180 1.546 -2.717", "H -3.489 2.802 -0.695", "H -1.654 3.316 -2.157", "H 2.059 -1.035 -3.359", "H -0.543 -2.060 3.442", "H 1.410 1.899 -0.075", "H -1.586 -1.124 -2.707", "H 1.992 0.829 1.820", "H -0.748 -3.606 3.438", "H 1.182 2.073 2.254", "H -0.084 0.108 3.921", "H 2.517 -1.126 -1.869", "H 1.006 -0.752 3.221", "H -0.008 -2.741 1.579"], "intermediate 3": ["N 1.198 1.865 -1.038", "Si 0.086 0.360 -1.537", "N -0.817 -1.276 -2.100", "O -0.221 0.995 -3.102", "N -1.397 1.038 -0.780", "Si -1.822 0.588 0.835", "Si -2.359 2.127 -1.718", "O -0.892 -2.820 3.002", "O 2.059 -0.982 1.857", "P 1.513 -1.526 0.557", "O 0.553 -0.449 -0.063", "O 0.615 -2.811 0.828", "O 2.532 -1.930 -0.489", "O 2.054 1.768 1.796", "O 1.742 -0.376 -2.297", "O 0.463 -0.699 4.020", "H 0.725 2.756 -1.213", "H 2.083 1.896 -1.552", "H -0.197 -1.977 -2.519", "H -1.279 -1.735 -1.310", "H 0.416 1.621 -3.468", "H -1.999 -0.876 1.002", "H -3.134 1.209 1.164", "H -0.868 1.060 1.872", "H -3.027 1.498 -2.889", "H -3.447 2.657 -0.852", "H -1.599 3.311 -2.201", "H 1.710 -0.679 -3.218", "H -0.487 -2.058 3.492", "H 1.445 1.849 -0.032", "H -1.541 -1.074 -2.795", "H 2.082 0.781 1.854", "H -0.700 -3.602 3.542", "H 1.255 2.013 2.287", "H -0.038 0.120 3.882", "H 2.187 -1.088 -1.705", "H 1.069 -0.756 3.235", "H 0.037 -2.796 1.653"], "saddle 4": ["N 1.202 1.866 -1.050", "Si 0.104 0.348 -1.571", "N -0.875 -1.285 -2.068", "O -0.261 1.023 -3.114", "N -1.383 1.054 -0.809", "Si -1.837 0.596 0.794", "Si -2.302 2.196 -1.726", "O -0.785 -2.911 2.953", "O 2.100 -0.943 1.858", "P 1.510 -1.468 0.578", "O 0.513 -0.439 -0.024", "O 0.725 -2.818 0.820", "O 2.539 -1.792 -0.529", "O 1.998 1.826 1.836", "O 1.648 -0.396 -2.253", "O 0.438 -0.729 4.012", "H 0.730 2.752 -1.249", "H 2.096 1.891 -1.549", "H -0.289 -2.014 -2.485", "H -1.336 -1.710 -1.259", "H 0.479 1.406 -3.603", "H -2.027 -0.870 0.952", "H -3.156 1.214 1.104", "H -0.911 1.059 1.862", "H -2.993 1.628 -2.913", "H -3.377 2.741 -0.850", "H -1.508 3.374 -2.169", "H 1.599 -0.733 -3.160", "H -0.429 -2.132 3.456", "H 1.428 1.867 -0.041", "H -1.608 -1.070 -2.750", "H 2.069 0.844 1.885", "H -0.581 -3.685 3.500", "H 1.158 2.026 2.277", "H -0.098 0.065 3.860", "H 2.205 -1.175 -1.474", "H 1.073 -0.750 3.252", "H 0.139 -2.859 1.646"], "intermediate 4": ["N 1.207 1.864 -1.087", "Si 0.115 0.334 -1.611", "N -0.900 -1.295 -2.065", "O -0.311 1.031 -3.135", "N -1.364 1.050 -0.816", "Si -1.834 0.559 0.770", "Si -2.254 2.242 -1.695", "O -0.752 -2.941 2.947", "O 2.095 -0.907 1.882", "P 1.510 -1.443 0.610", "O 0.530 -0.442 -0.036", "O 0.761 -2.809 0.838", "O 2.594 -1.780 -0.472", "O 1.955 1.872 1.832", "O 1.600 -0.407 -2.286", "O 0.399 -0.730 4.028", "H 0.745 2.749 -1.310", "H 2.110 1.872 -1.569", "H -0.333 -2.016 -2.521", "H -1.317 -1.732 -1.238", "H 0.423 1.358 -3.672", "H -2.008 -0.911 0.900", "H -3.166 1.152 1.074", "H -0.933 1.011 1.864", "H -2.998 1.733 -2.877", "H -3.289 2.811 -0.785", "H -1.427 3.401 -2.127", "H 1.544 -0.673 -3.214", "H -0.421 -2.155 3.457", "H 1.412 1.880 -0.074", "H -1.669 -1.074 -2.703", "H 2.036 0.892 1.896", "H -0.539 -3.712 3.495", "H 1.105 2.068 2.254", "H -0.161 0.045 3.862", "H 2.319 -1.296 -1.354", "H 1.047 -0.731 3.281", "H 0.168 -2.871 1.663"], "saddle 5": ["N -0.925 -1.302 1.223", "Si -0.004 0.357 0.785", "N 0.790 1.891 -0.123", "O 1.314 -0.631 0.347", "N 0.450 0.800 2.432", "Si -0.647 1.706 3.425", "Si 2.004 0.280 3.006", "O 2.956 0.423 -1.606", "O 0.997 -0.537 -3.278", "P -0.063 -1.142 -2.406", "O -0.764 -0.188 -1.451", "O 0.533 -2.346 -1.525", "O -1.112 -1.876 -3.338", "O -1.112 2.315 -2.481", "O -1.502 1.143 0.722", "O -3.128 -2.884 -1.950", "H -0.294 -2.027 1.579", "H -1.641 -1.142 1.937", "H 1.771 1.783 -0.401", "H 0.268 2.143 -0.975", "H 2.016 -0.243 -0.225", "H -1.942 1.006 3.627", "H -0.936 3.056 2.877", "H -0.032 1.893 4.763", "H 2.221 0.853 4.359", "H 3.115 0.753 2.142", "H 2.114 -1.197 3.131", "H 2.341 0.082 -2.304", "H 3.796 -0.038 -1.747", "H -1.404 -1.696 0.408", "H 0.739 2.706 0.494", "H 0.942 -1.947 -0.710", "H -0.678 2.351 -3.346", "H -1.080 1.363 -2.223", "H -2.020 0.964 -0.074", "H -1.892 -2.269 -2.842", "H -3.196 -3.849 -2.023", "H -3.996 -2.553 -2.230"], "intermediate 5": ["N -0.657 1.043 1.813", "Si -0.456 0.648 -0.105", "N -0.101 0.105 -1.959", "O 1.028 1.347 0.029", "N -1.776 1.705 -0.560", "Si -1.410 3.361 -0.942", "Si -3.385 1.051 -0.602", "O -1.250 -2.059 2.556", "O 3.115 -3.778 -0.655", "P 2.268 -2.425 -0.471", "O 2.305 -1.603 -1.736", "O 2.767 -1.779 0.786", "O 0.788 -3.006 -0.270", "O 3.076 0.969 -1.685", "O -0.878 -0.941 0.157", "O 1.251 -1.031 2.880", "H -1.585 0.828 2.189", "H -0.485 2.033 2.003", "H 0.119 0.899 -2.568", "H -0.911 -0.365 -2.373", "H 1.722 1.267 -0.674", "H -0.856 4.081 0.235", "H -0.403 3.443 -2.031", "H -2.651 4.042 -1.379", "H -4.344 2.140 -0.899", "H -3.738 0.437 0.704", "H -3.518 -0.004 -1.641", "H -1.852 -1.639 3.189", "H -0.342 -1.781 2.837", "H 2.970 -4.225 -1.506", "H 2.906 -0.007 -1.759", "H 0.696 -0.552 -2.024", "H 2.974 1.314 -2.585", "H 0.027 0.504 2.367", "H 0.113 -2.281 -0.171", "H -1.138 -1.264 1.062", "H 1.816 -1.326 2.115", "H 1.795 -1.149 3.671"], "saddle 6": ["N 2.434 0.603 -0.679", "Si 0.527 0.371 -1.090", "N -1.250 -0.326 -1.389", "O 0.915 -0.285 -2.603", "N 0.194 2.056 -1.486", "Si 0.295 2.544 -3.148", "Si -0.214 3.159 -0.209", "O 0.202 0.407 0.567", "O 1.287 -1.486 2.120", "P 0.529 -2.238 3.198", "O -0.532 -1.243 3.878", "O 1.324 -2.871 4.290", "O -0.353 -3.387 2.510", "O -2.000 -0.003 1.989", "O -2.103 -2.425 0.725", "O 0.982 -1.980 -0.481", "H 2.553 1.259 0.099", "H 2.976 0.979 -1.464", "H -1.381 -1.244 -0.945", "H -1.959 0.289 -0.980", "H 1.843 -0.395 -2.844", "H -0.028 3.990 -3.240", "H 1.655 2.354 -3.716", "H -0.667 1.815 -4.015", "H -0.422 4.506 -0.798", "H -1.468 2.784 0.494", "H 0.864 3.280 0.807", "H -0.992 -3.063 1.811", "H 0.655 -0.226 1.181", "H -1.100 -0.738 3.232", "H -1.271 0.324 1.398", "H 1.188 -2.011 0.487", "H -2.602 0.741 2.140", "H -2.296 -1.566 1.168", "H -2.944 -2.906 0.710", "H 2.893 -0.269 -0.395", "H -1.474 -0.427 -2.383", "H 1.742 -2.371 -0.935"], "intermediate 6": ["N 2.161 0.300 -1.249", "Si 0.229 0.233 -0.893", "N -1.635 -0.042 -0.463", "O -0.074 -0.581 -2.376", "N -0.041 1.894 -1.540", "Si -0.361 2.085 -3.227", "Si 0.062 3.226 -0.445", "O 0.496 0.757 0.731", "O 0.670 -1.990 2.378", "P -0.473 -1.514 3.265", "O -0.882 -0.043 2.792", "O -0.252 -1.530 4.741", "O -1.768 -2.411 2.979", "O 2.726 -0.210 2.027", "O -2.340 -2.800 0.379", "O 0.618 -1.594 -0.172", "H 2.662 -0.541 -0.946", "H 2.604 1.094 -0.776", "H -1.859 -0.999 -0.148", "H -1.961 0.598 0.266", "H 0.649 -1.068 -2.790", "H -0.486 3.538 -3.526", "H 0.728 1.571 -4.099", "H -1.634 1.455 -3.669", "H -0.199 4.480 -1.204", "H -0.948 3.185 0.646", "H 1.404 3.390 0.177", "H -1.970 -2.556 2.014", "H 1.376 0.575 1.132", "H -0.382 0.284 1.975", "H 2.952 0.249 2.849", "H 0.593 -1.770 0.830", "H 2.077 -0.908 2.291", "H -3.261 -3.070 0.234", "H -1.805 -3.506 -0.018", "H 2.358 0.419 -2.247", "H -2.215 0.134 -1.287", "H 0.185 -2.333 -0.627"], "saddle 7": ["N 1.952 0.494 -2.316", "Si 1.109 1.034 -0.566", "N 1.108 -0.893 -0.182", "O 1.110 2.684 -1.077", "N 0.267 1.432 1.065", "Si -0.772 2.841 1.065", "Si 1.277 1.272 2.487", "O 2.703 1.056 0.114", "O -3.896 -0.123 1.064", "P -2.688 -0.930 0.752", "O -1.436 -0.565 1.654", "O -2.216 -0.847 -0.728", "O -2.959 -2.447 1.085", "O -0.967 -4.063 0.583", "O -0.596 -2.818 -1.813", "O -0.484 0.691 -1.393", "H 2.559 -0.328 -2.250", "H 2.549 1.252 -2.657", "H 0.531 -1.151 0.624", "H 0.758 -1.474 -0.954", "H 0.862 2.882 -1.990", "H -1.639 2.885 -0.133", "H -1.668 2.749 2.250", "H -0.038 4.126 1.191", "H 1.843 -0.092 2.595", "H 0.393 1.473 3.671", "H 2.356 2.282 2.608", "H -1.305 -2.179 -1.576", "H 3.105 1.934 0.077", "H -0.860 0.246 1.392", "H -1.381 -0.086 -1.023", "H -0.715 -3.730 -0.315", "H -2.179 -3.075 0.924", "H -0.200 -3.881 1.148", "H -0.873 -3.229 -2.645", "H 1.266 0.300 -3.051", "H 2.057 -1.213 0.030", "H -0.930 1.489 -1.711"], "intermediate 7": ["N 1.984 0.518 -2.322", "Si 1.096 1.038 -0.581", "N 1.098 -0.896 -0.207", "O 1.146 2.702 -1.059", "N 0.249 1.420 1.069", "Si -0.776 2.842 1.073", "Si 1.274 1.265 2.484", "O 2.683 1.049 0.130", "O -3.872 -0.098 1.089", "P -2.679 -0.922 0.775", "O -1.395 -0.556 1.606", "O -2.260 -0.872 -0.744", "O -2.955 -2.434 1.102", "O -0.965 -4.040 0.616", "O -0.606 -2.873 -1.824", "O -0.459 0.711 -1.402", "H 2.579 -0.313 -2.263", "H 2.596 1.278 -2.633", "H 0.502 -1.159 0.583", "H 0.760 -1.466 -0.992", "H 0.828 2.920 -1.946", "H -1.613 2.920 -0.144", "H -1.700 2.739 2.236", "H -0.025 4.112 1.243", "H 1.840 -0.099 2.592", "H 0.396 1.465 3.673", "H 2.347 2.282 2.598", "H -1.323 -2.239 -1.613", "H 3.093 1.923 0.087", "H -0.811 0.284 1.353", "H -1.506 -0.178 -1.006", "H -0.718 -3.732 -0.291", "H -2.173 -3.065 0.945", "H -0.198 -3.838 1.174", "H -0.884 -3.328 -2.633", "H 1.311 0.350 -3.075", "H 2.041 -1.220 0.020", "H -0.906 1.510 -1.712"], "saddle 8": ["N 1.598 -0.548 -2.243", "Si 1.134 0.364 -0.455", "N 1.215 -1.468 0.292", "O 1.108 1.876 -1.302", "N 0.717 1.047 1.212", "Si -0.428 2.334 1.340", "Si 1.961 1.041 2.409", "O 2.856 0.416 -0.180", "O -3.553 -1.394 2.751", "P -2.474 -1.467 1.745", "O -1.002 -1.510 2.386", "O -2.477 -0.258 0.763", "O -2.519 -2.806 0.931", "O -1.349 1.701 -2.842", "O -1.316 -2.631 -1.356", "O -0.573 -0.058 -0.850", "H 2.013 0.155 -2.858", "H 0.793 -0.940 -2.740", "H 0.487 -1.608 1.001", "H 1.088 -2.214 -0.397", "H 0.356 2.016 -1.899", "H -1.375 2.388 0.207", "H -1.231 2.209 2.590", "H 0.228 3.675 1.422", "H 2.528 -0.311 2.642", "H 1.342 1.472 3.700", "H 3.089 1.986 2.185", "H -1.033 -1.680 -1.313", "H 3.230 1.273 -0.424", "H -0.669 -0.639 2.669", "H -1.653 -0.164 0.111", "H -2.050 -2.787 0.023", "H -1.430 1.410 -3.763", "H -2.130 2.252 -2.677", "H -1.938 -2.686 -2.098", "H 2.291 -1.297 -2.158", "H 2.113 -1.642 0.747", "H -0.947 0.491 -1.572"], "intermediate 8": ["N 1.663 -0.507 -2.227", "Si 1.092 0.250 -0.493", "N 1.158 -1.551 0.257", "O 1.054 1.850 -1.118", "N 0.524 0.887 1.333", "Si -0.460 2.394 1.273", "Si 1.896 0.989 2.497", "O 2.748 0.390 -0.017", "O -3.365 -1.469 2.926", "P -2.332 -1.515 1.851", "O -0.875 -1.394 2.253", "O -2.642 -0.347 0.790", "O -2.542 -2.876 1.025", "O -1.298 1.780 -2.766", "O -1.331 -2.706 -1.360", "O -0.581 -0.125 -0.886", "H 2.085 0.232 -2.796", "H 0.892 -0.899 -2.777", "H 0.427 -1.691 0.981", "H 1.001 -2.282 -0.443", "H 0.332 2.044 -1.741", "H -1.397 2.402 0.141", "H -1.230 2.428 2.540", "H 0.464 3.545 1.247", "H 2.522 -0.336 2.656", "H 1.272 1.365 3.794", "H 2.833 2.061 2.123", "H -1.084 -1.747 -1.315", "H 3.151 1.216 -0.316", "H -0.099 0.142 1.729", "H -1.894 -0.232 0.134", "H -2.082 -2.880 0.136", "H -1.326 1.569 -3.713", "H -2.088 2.317 -2.598", "H -1.970 -2.775 -2.085", "H 2.373 -1.240 -2.143", "H 2.063 -1.753 0.688", "H -0.953 0.463 -1.578"], "saddle 9": ["N 1.780 -0.777 -2.398", "Si 1.221 0.096 -0.813", "N 1.174 -1.557 0.176", "O 1.200 1.690 -1.386", "N 0.384 1.113 1.745", "Si -0.565 2.532 1.413", "Si 1.809 1.143 2.746", "O 2.725 0.326 -0.085", "O -3.284 -1.546 2.876", "P -2.254 -1.601 1.797", "O -0.796 -1.570 2.196", "O -2.513 -0.371 0.789", "O -2.546 -2.909 0.911", "O -1.385 1.880 -2.587", "O -1.417 -2.691 -1.515", "O -0.466 -0.147 -0.986", "H 2.007 -0.090 -3.126", "H 1.058 -1.393 -2.792", "H 0.458 -1.558 0.939", "H 0.929 -2.361 -0.411", "H 0.395 1.978 -1.851", "H -1.366 2.392 0.180", "H -1.506 2.846 2.523", "H 0.376 3.671 1.275", "H 2.392 -0.216 2.819", "H 1.496 1.567 4.141", "H 2.783 2.119 2.208", "H -1.119 -1.752 -1.454", "H 3.089 1.209 -0.238", "H -0.179 0.271 1.944", "H -1.762 -0.255 0.150", "H -2.113 -2.891 0.009", "H -1.609 1.720 -3.517", "H -2.098 2.438 -2.238", "H -2.091 -2.703 -2.210", "H 2.622 -1.350 -2.268", "H 2.078 -1.769 0.606", "H -0.908 0.516 -1.565"], "the products' complex": ["N 2.185 -2.366 1.774", "Si 1.713 -1.184 0.289", "N 1.249 -0.033 -1.199", "O 1.002 -2.515 -0.408", "N -2.273 -1.560 0.182", "Si -2.690 -2.664 -1.069", "Si -2.141 -1.826 1.878", "O 0.911 -0.257 1.392", "O -0.275 2.145 0.730", "P -1.467 2.178 -0.348", "O -1.453 0.909 -1.149", "O -1.444 3.485 -1.087", "O -2.767 2.074 0.596", "O 0.865 4.047 -2.386", "O 1.925 3.358 0.015", "O 3.309 -0.859 -0.056", "H 2.743 -3.178 1.490", "H 1.334 -2.737 2.211", "H 0.234 0.184 -1.268", "H 1.721 0.874 -1.123", "H 0.489 -2.409 -1.220", "H -3.117 -3.940 -0.442", "H -3.794 -2.151 -1.924", "H -1.543 -2.947 -1.978", "H -3.330 -2.582 2.356", "H -0.952 -2.626 2.283", "H -2.081 -0.519 2.573", "H 1.701 3.643 -0.909", "H 0.441 0.562 1.124", "H -1.930 -0.651 -0.164", "H 0.892 4.991 -2.601", "H -2.922 2.864 1.141", "H 2.672 2.746 -0.070", "H -0.030 3.892 -1.983", "H 0.573 2.629 0.455", "H 2.705 -1.886 2.515", "H 1.543 -0.427 -2.099", "H 4.003 -1.266 0.481"], "saddle 10": ["N 0.347 0.430 2.317", "Si -0.501 -0.710 0.891", "N -1.769 0.508 0.794", "O -0.629 -1.994 1.941", "N -1.204 -1.722 -0.550", "Si 0.028 -2.762 -1.302", "Si -2.738 -2.568 -0.313", "O 0.887 -0.486 -0.017", "O -1.155 2.167 -1.147", "P -0.752 1.327 -2.433", "O -0.928 2.114 -3.675", "O -1.561 0.007 -2.371", "O 0.787 0.963 -2.245", "O 3.371 2.561 0.021", "O 3.236 0.065 1.078", "O 0.776 2.998 0.763", "H -0.227 0.542 3.159", "H 1.254 0.066 2.629", "H -1.920 1.089 1.619", "H -1.436 1.551 -0.349", "H -0.374 -1.877 2.867", "H 0.957 -3.347 -0.313", "H -0.717 -3.885 -1.936", "H 0.763 -2.053 -2.367", "H -3.632 -1.732 0.521", "H -2.541 -3.881 0.343", "H -3.376 -2.785 -1.633", "H 3.933 -0.511 0.731", "H 1.766 -0.293 0.416", "H -1.406 -0.776 -1.525", "H 0.155 2.859 0.018", "H 0.943 0.410 -1.426", "H 2.430 2.786 0.229", "H 3.414 2.533 -0.947", "H 3.404 0.958 0.678", "H 0.527 1.376 1.944", "H -2.686 0.184 0.487", "H 0.576 3.884 1.101"], "intermediate 9": ["N 0.079 1.014 2.475", "Si -0.294 -0.356 1.115", "N -1.393 0.746 0.336", "O 1.295 -0.363 0.629", "N -0.607 -1.744 -0.264", "Si 0.777 -2.910 -0.393", "Si -2.190 -2.602 -0.118", "O -0.793 -1.465 2.244", "O 0.026 2.085 -1.539", "P 0.673 1.021 -2.559", "O 1.040 1.722 -3.821", "O -0.250 -0.178 -2.624", "O 2.043 0.572 -1.843", "O -2.940 -0.015 -2.307", "O 3.170 1.262 1.625", "O 1.397 3.128 0.715", "H -0.749 1.278 3.021", "H 0.788 0.718 3.155", "H -1.820 1.472 0.910", "H -0.538 1.628 -0.824", "H 1.997 0.172 1.093", "H 1.271 -3.245 0.953", "H 0.208 -4.131 -1.017", "H 1.813 -2.354 -1.276", "H -3.207 -1.685 0.426", "H -1.978 -3.763 0.770", "H -2.565 -3.063 -1.471", "H 3.970 1.168 1.087", "H -0.876 -1.209 3.173", "H -0.577 -1.214 -1.169", "H 1.034 2.886 -0.164", "H 1.868 0.151 -0.965", "H -1.973 -0.005 -2.514", "H -3.254 0.868 -2.547", "H 2.702 2.054 1.265", "H 0.438 1.879 2.039", "H -2.099 0.392 -0.312", "H 1.516 4.089 0.697"], "saddle 11": ["N 0.080 1.012 2.460", "Si -0.267 -0.366 1.108", "N -1.337 0.796 0.263", "O 1.316 -0.374 0.645", "N -0.584 -1.731 -0.264", "Si 0.790 -2.914 -0.377", "Si -2.178 -2.580 -0.143", "O -0.889 -1.418 2.217", "O 0.049 2.024 -1.427", "P 0.645 1.049 -2.505", "O 0.951 1.748 -3.794", "O -0.247 -0.187 -2.585", "O 2.075 0.572 -1.901", "O -2.913 0.009 -2.238", "O 3.181 1.269 1.581", "O 1.376 3.096 0.700", "H -0.753 1.287 2.991", "H 0.773 0.709 3.154", "H -1.782 1.493 0.866", "H -0.645 1.448 -0.586", "H 2.020 0.181 1.085", "H 1.261 -3.248 0.978", "H 0.209 -4.126 -1.005", "H 1.842 -2.369 -1.249", "H -3.194 -1.646 0.372", "H -1.993 -3.735 0.756", "H -2.524 -3.044 -1.503", "H 3.970 1.179 1.026", "H -0.979 -1.168 3.148", "H -0.533 -1.201 -1.177", "H 0.978 2.807 -0.159", "H 1.952 0.144 -1.024", "H -1.953 0.001 -2.488", "H -3.233 0.882 -2.508", "H 2.700 2.059 1.231", "H 0.460 1.873 2.030", "H -2.080 0.407 -0.331", "H 1.455 4.060 0.651"], "intermediate 10": ["N 0.073 1.013 2.444", "Si -0.254 -0.381 1.112", "N -1.373 0.805 0.267", "O 1.321 -0.368 0.651", "N -0.571 -1.714 -0.261", "Si 0.801 -2.903 -0.383", "Si -2.165 -2.572 -0.158", "O -0.930 -1.400 2.210", "O 0.149 2.097 -1.490", "P 0.674 1.066 -2.513", "O 0.984 1.647 -3.866", "O -0.247 -0.164 -2.532", "O 2.111 0.545 -1.932", "O -2.871 0.041 -2.126", "O 3.182 1.265 1.567", "O 1.359 3.049 0.681", "H -0.762 1.296 2.970", "H 0.762 0.716 3.144", "H -1.865 1.446 0.899", "H -0.782 1.414 -0.406", "H 2.031 0.192 1.083", "H 1.266 -3.247 0.972", "H 0.211 -4.106 -1.020", "H 1.856 -2.355 -1.248", "H -3.185 -1.643 0.358", "H -1.980 -3.731 0.736", "H -2.497 -3.027 -1.523", "H 3.969 1.175 1.008", "H -1.036 -1.148 3.139", "H -0.506 -1.172 -1.175", "H 0.977 2.759 -0.196", "H 1.991 0.141 -1.047", "H -1.925 0.041 -2.436", "H -3.241 0.881 -2.435", "H 2.694 2.051 1.215", "H 0.459 1.869 2.004", "H -2.095 0.408 -0.362", "H 1.414 4.015 0.650"], "saddle 12": ["N -1.066 -0.206 0.730", "Si -0.511 -1.468 -0.436", "N -0.042 -2.726 0.876", "O 0.941 -1.243 -1.066", "N -1.172 0.262 -2.050", "Si -0.202 -0.021 -3.503", "Si -2.918 0.409 -2.230", "O -1.683 -2.283 -1.206", "O 2.264 0.575 0.028", "P 1.666 1.994 0.124", "O 2.078 2.692 1.404", "O 0.166 2.003 -0.147", "O 2.270 2.839 -1.137", "O 0.449 2.406 3.507", "O -0.078 -0.298 3.330", "O 2.164 -1.230 2.035", "H -2.088 -0.106 0.752", "H -0.758 -0.346 1.733", "H -0.781 -2.948 1.556", "H 0.251 -3.619 0.460", "H 1.528 -0.465 -0.685", "H -0.134 -1.467 -3.801", "H -0.862 0.647 -4.658", "H 1.140 0.565 -3.319", "H -3.365 -0.619 -3.195", "H -3.288 1.753 -2.740", "H -3.568 0.206 -0.914", "H 0.801 -0.642 3.051", "H -1.932 -3.176 -0.920", "H -0.758 1.066 -1.541", "H 3.036 -1.513 2.345", "H 3.234 2.940 -1.094", "H -0.336 2.945 3.330", "H 1.040 2.542 2.713", "H 0.068 0.674 3.445", "H -0.652 0.742 0.456", "H 0.780 -2.369 1.408", "H 2.319 -0.515 1.362"]}, "run_times": ["search by a learned potential (OrbMol-v2) plus a model of solvation (38 atoms): 1,238 s on 32 vCPUs (AMD EPYC).", "convergence of saddles, with the descents to their ends, by B3LYP-D4 in C-PCM water, in PySCF, 25 runs (38 atoms): 212 to 2,180 s each on 16 vCPUs (AMD EPYC, Intel Xeon).", "relaxation of the lowest candidates by B3LYP-D4 in C-PCM water, in PySCF, 13 runs (38 atoms): 152 to 1,228 s each on 16 vCPUs (AMD EPYC, Intel Xeon).", "vibrations by B3LYP-D4 in C-PCM water, in PySCF, 48 runs (38 atoms): 799 to 2,062 s each on 32 vCPUs (AMD EPYC, Intel Xeon).", "def2-TZVPD single points in PySCF, in four functionals in SMD water, and in ωB97M-V also in C-PCM and a vacuum, 27 runs (38 atoms): 1,287 to 2,200 s each on 8 vCPUs (AMD EPYC, Intel Xeon).", "search by a learned potential (OrbMol-v2) plus a model of solvation, 3 runs (11 to 20 atoms): 59 to 636 s each on 16 vCPUs (AMD EPYC, Intel Xeon).", "relaxation of the lowest candidates by B3LYP-D4 in C-PCM water, in PySCF, 2 runs (18 to 20 atoms): 172 to 182 s each on 8 vCPUs (AMD EPYC).", "vibrations by B3LYP-D4 in C-PCM water, in PySCF, 2 runs (18 to 20 atoms): 343 to 368 s each on 16 vCPUs (AMD EPYC).", "search by a learned potential (OrbMol-v2) plus a model of solvation, 2 runs (3 to 10 atoms): 10 to 133 s each on 4 vCPUs (AMD EPYC).", "relaxation of the lowest candidates by B3LYP-D4 in C-PCM water, in PySCF, 3 runs (3 to 11 atoms): 17 to 113 s each on 4 vCPUs (AMD EPYC).", "vibrations by B3LYP-D4 in C-PCM water, in PySCF, 3 runs (3 to 11 atoms): 7 to 155 s each on 4 vCPUs (AMD EPYC).", "def2-TZVPD single points in PySCF, in four functionals in SMD water, and in ωB97M-V also in C-PCM and a vacuum, 5 runs (3 to 20 atoms): 18 to 464 s each on 4 vCPUs (AMD EPYC, Intel Xeon)."]}